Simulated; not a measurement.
{"formula": "CeSiO4", "space_group": "I4_1/amd", "property": "point defect", "of": {"defect": "Ce vacancy"}, "method": {"name": "r²SCAN supercell at one k-point, searched from several starting structures in PBEsol, corrected for its size, and set against HSE06's band edges", "program": "VASP 6.6.1, with our DFT code for the band edges and the permittivity, and pydefect 0.10.1 for the correction"}, "notes": ["Charges from +2 to −4 were calculated, in a supercell of 72 atoms whose images lie 9.9 Å apart. There, at one mean-value k-point, away from Γ, VASP relaxed 44 defect structures with PBEsol, and then, with r²SCAN, the best at each charge that the defect held. A relaxation stops, often at its first step in the second functional, once it is predicted to gain under 4 meV more in the first or 8 meV in the second, and that gain is counted. One that runs out of steps may have up to 50 meV left. The size correction (after Kumagai and Oba) uses a static permittivity of 16 to 22 by axis.", "O₂ is taken as no richer than at 1000 K and 1 bar, and all else is at 0 K.", "The remaining notes are on the crystal's structure and ground state.", "The gap in r²SCAN is typically 20 to 30% too narrow, by our tests."], "caution": "Some of these results are doubtful; see the notes after them.", "values": {"host_band_gap_eV": 3.18, "stable_charges": null, "transition_levels": [{"charges": "+2/+1", "above_valence_band_eV": null, "below_conduction_band_eV": null}, {"charges": "+1/0", "above_valence_band_eV": null, "below_conduction_band_eV": null}, {"charges": "0/-2", "above_valence_band_eV": null, "below_conduction_band_eV": null}, {"charges": "-2/-4", "above_valence_band_eV": 1.38, "below_conduction_band_eV": 1.8}], "formation_energy_with_fermi_level_at_valence_band_top_eV": {"+2": 8.68, "+1": null, "0": 9.43, "-1": 10.76, "-2": 11.84, "-4": 14.59}, "formation_energy_with_fermi_level_in_mid_gap_eV": 8.23, "growth_for_these_energies": {"favours_the_defect": "most", "chemical_potentials_from_elements_at_0_K_eV": {"Ce": -8.95}, "in_equilibrium_with": ["the phases into which the crystal would decompose, in its place", "O₂ gas at 1000 K and 1 bar", "solid CeO₂ from the Materials Project"]}, "opposite_growth": {"chemical_potentials_from_elements_at_0_K_eV": {"Ce": -6.04}, "in_equilibrium_with": ["the phases into which the crystal would decompose, in its place", "solid CeO₂ from the Materials Project", "solid SiO₂ from the Materials Project", "solid Ce₂Si₂O₇"], "adds_to_formation_energy_eV": 2.92}, "unpaired_electrons": {"+2": 0, "0": 2, "-2": 0, "-4": 0}, "capture_of_a_carrier": {"charge_before": 0, "captures": "electron", "zero_phonon_line_eV": 1.85, "relaxation_energy_eV": null, "mean_phonon_energy_meV": null, "huang_rhys_factor": null, "classical_barrier_to_nonradiative_capture_eV": null, "emission_peak_if_radiative_eV": null, "emission_width_at_300_K_eV": null}}, "structure": {"origin_choice": 2, "cell": {"a": 6.996, "c": 6.234}, "sites": [["Ce", "4a", 0, 0.75, 0.125], ["Si", "4b", 0, 0.25, 0.375], ["O", "16h", 0, 0.0712, 0.2066]], "relaxed_in": "r²SCAN", "starting_structure": "a measured one from the Crystallography Open Database"}, "ground_state": {"method": "r²SCAN", "program": "our DFT code", "energy_above_hull_meV_per_atom": 22, "magnetic_order": "none"}, "notes_on_the_results": {"notes": ["Aligned by the mean electrostatic potential, HSE06's valence-band top lies 0.69 eV below r²SCAN's, and its conduction-band bottom 0.70 eV above r²SCAN's, whose gap is 1.80 eV with the supercell's settings. Unless it is said below, a deep level stays put while those edges move, so its depth changes by that edge's shift.", "The level (+1/0) isn't settled: at a charge of +1, its electron might trap itself in so polar a crystal, and no distortion that would trap it was calculated. Whatever that state's energy, the charges +2 and 0 cross 0.37 eV above the valence-band top and 2.80 eV below the conduction-band bottom. The charge of 0 may not be stable at all, since the state at a charge of +1 may lie lower. The level (−2/−4) takes more than one electron at once, but the energy at a charge of −3 isn't settled, so a negative U isn't shown.", "At a charge of −4, its 8 nearest O (at first 2.30 to 2.42 Å away) move about 0.15 Å outwards. At a charge of −2, its 8 nearest O (at first 2.30 to 2.42 Å away) move by up to 0.3 Å outwards and 0.2 Å inwards, and two O have formed a bond of 1.49 Å. At a charge of 0, with two unpaired electrons and 86% of the atoms' spin on two O, one O atom nearby moves 1.5 Å, and then has 1 O at 1.24 Å. At a charge of +2, one O atom nearby moves 1.6 Å, and then has 2 O at 1.42 to 1.51 Å, while one other O atom moves 1.0 Å towards the site.", "These energies put the crystal 22 meV per atom above its competing phases of other formulas, which is within the functional's error, so it is taken as level with them, which narrows the chemical potentials' range or fixes them.", "At a charge of 0 the defect can capture an electron from the conduction-band bottom, which frees 1.85 eV. The energy that the atoms then give to phonons is uncertain, since before they move the captured carrier may lie partly in a band, so it isn't given, and nor is what follows from it. Any error in HSE06's gap passes into these energies. This capture is at the level (0/−1), 1.33 eV above the valence-band top and 1.85 eV below the conduction-band bottom. That isn't among the levels above, since the state at a charge of −1 seems to miss being stable by 0.13 eV (which isn't settled) where it comes nearest. In that state, with one unpaired electron and 71% of the atoms' spin on one O, one O atom nearby moves 1.5 Å, and then has 1 O at 1.35 Å. The electron is taken from its band's edge, though by this method it first traps itself in this crystal, by 0.44 eV, which would lower the zero-phonon line by as much.", "At a charge of +2, 0 and −2 at least one starting structure didn't settle, or rearranged the whole cell, and is left out. At a charge of −2 or above, the vacancy's holes can bond the anions around it in many ways. So further starting structures brought those anions together, or moved one towards the empty site. The most promising new structures, if any, were also relaxed in r²SCAN, and count where it finds them clearly lower. A still lower one isn't ruled out. Much of the conduction-band bottom lies on Ce, whose 4f levels r²SCAN misplaces, so the defect's levels are less sure than usual.", "This method gives each carrier all of its band edge's move from r²SCAN to HSE06, or none of it, though a carrier may really take a part. Carriers that several atoms near the defect share are given none, which may leave the calculated state too low at a charge of 0. Carriers in a wide orbital are given all of it, which raises the calculated state by 0.7 eV at a charge of −3, and may be too much. So the energy at a charge of −3 turns on that, and isn't settled.", "These further numbers aren't settled. A state at a charge of +1 isn't counted, since this method can't put a further, loosely held hole on the same footing as the trapped first one. If it is counted, then by r²SCAN's own states, at +2, +1, 0, −1, −2, −3 and −4, without the trapped one, (+2/+1) lies 0.53 eV inside the valence band, and (+1/−2) lies 1.23 eV above the valence-band top. With the Fermi level at (+2/0), the uncounted state at a charge of +1 lies 0.90 eV below the two that cross there. With the Fermi level at (0/−2), the uncounted state at a charge of +1 lies 0.07 eV below the two that cross there. That leaves the list of stable charges and the levels (+2/0) and (0/−2) unsettled.", "There is only a bound on the energy at a charge of +1, so the levels on either side aren't settled.", "These numbers aren't settled, and are only for information. The charges that came out stable are +2, 0, −2 and −4. With the Fermi level at the valence-band top, the formation energy came out at 11.62 eV or less at a charge of +1 and 13.55 eV at −3. A bound isn't a run's energy, but that of the next charge with a weakly bound carrier added. A localised carrier's energy is from an orbital of the distorted cell without it, and moves with its band edge from r²SCAN to HSE06. Counted from the valence-band top, the runs put the level (+2/0) at 0.37 eV and the level (0/−2) at 1.20 eV.", "The size correction reaches 2.6 eV, so the energy at a charge of −4 is less sure. Each charge's spin was chosen at a k-point that splits degenerate levels, and in PBEsol unless another came close there, so a higher one may be the true one. Only the nearest neighbours are listed, so longer bonds may be left out. HSE06 often makes so wide a gap too narrow, by a few tenths of an eV or, in the widest, by over 2 eV, so levels may lie further from one edge or both than is given, and one just inside the true gap may be missed. The edges' error also passes into the formation energies of charged states, and of those with a shallow or localised carrier."], "on_the_method": {"known_error": "This sort of defect wasn't checked systematically, but donors' levels deeper than 0.1 eV were 0.4 eV from measured ones on average, and anion vacancies' 0.6 eV; formation energies were 0.5 eV off for Schottky and Frenkel pairs, nearly all in halides, and a like calculation of neutral oxygen vacancies was 0.8 eV off."}}, "run_times": {"this_property": ["Our DFT code, r²SCAN single point (12 atoms, 4×4×4 k-mesh): 7 s on 4 vCPUs (Intel Xeon 6975P-C).", "Our DFT code, HSE06 single point with band energies (12 atoms, 4×4×4 k-mesh, bands at 3 k-points): 31 s on 16 vCPUs (Intel Xeon).", "Our DFT code, r²SCAN single point with band energies (12 atoms, 5×5×5 k-mesh, bands at 4 k-points): 8 s on 4 vCPUs (Intel Xeon).", "Our DFT code, r²SCAN DFPT Γ-point phonons, permittivity and Born charges with their ground state (12 atoms, 5×5×5 k-mesh, 6×6×6 k-mesh for the field's response in a reduced basis, 12×12×12 k-mesh for the sum of the electric susceptibility): 4.5 min on 16 vCPUs (Intel Xeon).", "pydefect, finite-size charge corrections, 49 runs: 1 to 4 s each on 4 vCPUs, summing to 1.9 min.", "Its runs, timed or not, include those on the perfect crystal, and any on an element, but not those behind its hull of competing phases."]}}